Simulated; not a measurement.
{"material": "amorphous Bi₆₃Nb₂₅Al₁₂ oxide", "family": "optical oxide films and glasses", "design": {"base": "Bi", "second": "Nb", "second_percent": 25, "third": "Al", "third_percent": 12, "fourth": null, "fourth_percent": 0}, "nominal_atomic_percent": {"Al": 4.36, "Bi": 22.91, "Nb": 9.09, "O": 63.64}, "method": "The learned potential PET-MAD-S 1.6 cooled 6 melts of about 99 atoms (starting temperature 3500 to 4400 K) at 78 to 96 K/ps, with its pressure corrected to DFT's, to 45% of their starting temperature, and then to 300 K in a few ps. r²SCAN+rVV10 then relaxed each glass's atoms and volume at 0 K. Springs kept the hot anions from pairing. So fast a quench leaves more disorder than a real glass has, and the composition may really crystallise or unmix. VASP then calculated the cells in r²SCAN+rVV10 at one k-point, without spin. A cell counts as relaxed if no force is over 0.15 eV/Å. A learned potential proposes how the ions follow a strain or a field, and directions in which it slides are pinned. That can leave one cell's modulus a fifth too high. The moduli are Voigt's averages, an upper bound. Neighbours are counted within 1.32 times the cation's usual distance to its three nearest anions, and their means are over the cations. The mean bond length averages each kind of bond's median. The formation energy is from the elements' crystals and molecules, whose runs had their own cutoff and k-meshes, with no correction. The electrons' responses are plain r²SCAN's. ε∞ and the Born charges are from our DFT code, by perturbation theory on a 3×3×3 mesh, and the ions' part of κ from its r²SCAN+rVV10 forces at one k-point. For the charges and the ions' part, our DFT code first relaxed each cell's atoms and volume again, in r²SCAN+rVV10. ε∞, the other values and any relaxed structure shown are of the cells as VASP had relaxed them. The spectrum is VASP's, of independent electrons on a 2×2×2 mesh, with the empty bands raised by HSE06's shift. Tauc's line is fitted where α is 30,000 to 200,000 per cm, and no gap is given where it ends well below the cells' lowest transitions. The index is at 633 nm, from our DFT code's ε∞, with that spectrum's dispersion.", "check_against_measurements": {"summary": "Against measurements on dense films and bulk glasses of oxides and oxynitrides, this method's mean error, and its root-mean-square error in a change, were: density 1% low and 5% (45 cases); Young's modulus 18% low and 21% (29 cases); index 1% high and 3% (34 cases); dielectric constant κ 3% low and 37% (76 cases); Tauc gap 13% low and 23% (31 cases, and 1 with no value). Over amorphous materials of all sorts, they were 1% high and 2% for 50 bond lengths, and 1% high and 13% for 53 coordination numbers. No formation energy or thermal conductivity was compared. Those cases had ε∞, the Born charges and the forces from VASP, so the index and κ with our DFT code's haven't been compared with measurements.", "properties": {"density": {"bar": "met", "least_change_taken_as_resolved": "12%"}, "Young's modulus": {"bar": "missed, with an error in a change of 21% (23% among films), against a bar of 11% and 64% for predicting no change", "least_change_taken_as_resolved": "26%"}, "refractive index": {"bar": "missed, with an error in a change of 4.1% among films, against a bar of 3.5% and 19% for predicting no change", "least_change_taken_as_resolved": "7%"}, "dielectric constant κ": {"bar": "missed, with an error in a change of 37% (45% among films), against a bar of 15% and 90% for predicting no change", "least_change_taken_as_resolved": "57%"}, "Tauc gap": {"bar": "missed, with an error in a change of 23%, against a bar of 9% and 39% for predicting no change", "least_change_taken_as_resolved": "26%"}, "mean bond length": {"bar": "missed, with an error in a change of 2.7% among films, against a bar of 2% and 22% for predicting no change", "least_change_taken_as_resolved": "4%"}, "mean coordination number": {"bar": "missed, with an error in a change of 13% (15% among films), against a bar of 10% and 69% for predicting no change", "least_change_taken_as_resolved": "17%"}}}, "density_g_per_cm3": {"mean": 7.009, "standard_error": 0.097, "cells": 6}, "youngs_modulus_gpa": {"mean": 55.814, "standard_error": 3.342, "cells": 6}, "refractive_index": {"mean": 2.248, "standard_error": 0.029, "cells": 4}, "static_dielectric_constant": {"mean": 26.882, "standard_error": 2.947, "cells": 4}, "tauc_gap_ev": {"mean": 3.757, "standard_error": 0.048, "cells": 4}, "mean_coordination": {"mean": 5.259, "standard_error": 0.065, "cells": 6}, "mean_bond_length_angstrom": {"mean": 2.165, "standard_error": 0.004, "cells": 6}, "formation_energy_ev_per_atom": {"mean": -2.032, "standard_error": 0.008, "cells": 6}, "reuss_lower_bound_on_youngs_modulus_gpa": 50.092, "neighbours": {"Al": {"O": {"number": 4.115, "median_distance_angstrom": 1.764}}, "Bi": {"O": {"number": 5.434, "median_distance_angstrom": 2.308}}, "Nb": {"O": {"number": 5.37, "median_distance_angstrom": 1.947}}, "O": {"Al": {"number": 0.283, "median_distance_angstrom": 1.764}, "Bi": {"number": 1.955, "median_distance_angstrom": 2.308}, "Nb": {"number": 0.767, "median_distance_angstrom": 1.947}}}, "spectrum": {"note": "Near and below the gap it includes the defect states that so fast a quench leaves.", "photon_energy_ev": [2.8, 3.3, 3.8, 4.3, 4.8, 5.3, 5.8, 6.3, 6.8], "epsilon_2": [0.0, 0.0, 0.071, 0.916, 2.907, 4.626, 5.801, 6.457, 6.496]}, "notes_on_the_results": {"remarks": ["HSE06's highest filled and lowest empty levels at Γ, which may be a defect's, lie 3.92, 3.73, 3.59, 3.99 eV apart in the cells. It puts the six levels on each side of the gap 0.81 eV further apart, on average, than r²SCAN does.", "Tauc's line is fitted to the cells' mean r²SCAN spectrum of independent electrons, raised by that much, where α is 30,000 to 200,000 cm⁻¹. α first reaches 10,000 cm⁻¹ at 3.90 eV and 100,000 cm⁻¹ at 4.40 eV.", "The cells' own indices are 2.291, 2.177, 2.301, 2.222, and those cells' mean density is 6.969 g/cm³."]}, "run_times": ["r²SCAN response to a field in our DFT code, 8 runs (99 atoms): 32 to 41 s each on one H100.", "r²SCAN+rVV10 relaxation in our DFT code, 4 runs (99 atoms): 82 to 229 s each on 8 vCPUs (AMD EPYC, Intel Xeon).", "r²SCAN+rVV10 force constants in our DFT code, along moves proposed by the learned potential PET-MAD-S 1.6, 4 runs (99 atoms): 179 to 493 s each on 8 vCPUs (AMD EPYC, Intel Xeon)."]}